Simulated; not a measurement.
{"formula": "Sr3Fe2O8", "space_group": "R-3m", "property": "magnetic ordering temperature, exchange couplings and magnons", "method": {"name": "r²SCAN+U (U = 2.5 eV on Fe) fit to collinear orders' energies, with a classical Monte Carlo", "program": "The DFT code and UppASD 6.0.2", "known_error": "On oxides and fluorides with a U it was mostly too low, and came within a quarter of the measured ordering temperature for 7 of 9 in our first test but only 1 of 11 in a second, where it gave 0.1 to 2 times the measured one, and it was far too high for a ferromagnetic iodide."}, "notes": ["The couplings are from the energies of collinear orders, with the relaxed crystal held. 13 runs were made, in cells of up to 26 atoms. The k-meshes have 48 to 108 points.", "The magnons are from linear spin-wave theory without anisotropy.", "The Curie–Weiss temperature is much rougher than an ordering temperature, and can have the wrong sign where couplings compete.", "A coupling's neighbours are the number of such pairs that an atom of its first site has, on average.", "With the same couplings, quantum spins S would have mean-field and Curie–Weiss temperatures (S + 1)/S times as large as these classical ones.", "With a U the couplings and magnons may still be too strong. Classical spins order too low, which can hide that in the temperature.", "The remaining notes are on the crystal's structure and ground state.", "In our tests on oxides, the gap in r²SCAN with a U missed measured ones by 0.5 eV on average, and was about as often too wide as too narrow.", "r²SCAN+U can choose the wrong magnetic order, or give one to a crystal that really has none."], "structure": {"cell": {"a": 5.415, "c": 20.92}, "sites": [["Sr", "3a", 0, 0, 0], ["Sr", "6c", 0, 0, 0.2052], ["Fe", "6c", 0, 0, 0.4034], ["O", "6c", 0, 0, 0.3203], ["O", "18h", 0.1668, 0.8332, 0.1025]], "relaxed_in": "r²SCAN+U (U = 2.5 eV on Fe)", "starting_structure": "a calculated one from the Alexandria database"}, "values": {"neel_temperature_K": 22, "mean_field_temperature_K": 40, "curie_weiss_temperature_K": 6.3, "model_keeps_the_order": true, "magnon_bandwidth_meV": 12, "fastest_magnon_speed_km_per_s": 3.8, "slowest_magnon_speed_km_per_s": 0.7, "mean_spins_with_what_they_induce_μB": {"Fe": 3.0}, "chief_couplings": [{"pair": "Fe–Fe", "distance_Å": 4.04, "neighbours": 1, "spins": "opposed", "J_meV": -4.59}, {"pair": "Fe–Fe", "distance_Å": 4.29, "neighbours": 3, "spins": "opposed", "J_meV": -0.13}, {"pair": "Fe–Fe", "distance_Å": 5.42, "neighbours": 6, "spins": "parallel", "J_meV": -0.15}, {"pair": "Fe–Fe", "distance_Å": 6.91, "neighbours": 3, "spins": "opposed", "J_meV": 0.2}, {"pair": "Fe–Fe", "distance_Å": 7.64, "neighbours": 6, "spins": "parallel", "J_meV": 1.15}]}, "ground_state": {"method": "r²SCAN+U", "program": "dft", "energy_above_hull_meV_per_atom": 156, "magnetic_order": "antiferromagnetic"}, "notes_on_the_results": {"notes": ["They are fitted to E = −Σ J e·e over pairs of unit vectors, so a positive J favours parallel spins. There are 6 couplings, out to 7.6 Å, which take in those of longer bonds. Of the couplings, 1 is too small to tell from none, and taken as none. The fit misses the energies by 0.08 meV per spin, where those energies span 11 meV per spin.", "All of one atom's couplings add up to: Fe +10.4 meV. In such a sum each counts as positive where it favours this order. In the model, parallel spins lie 4.4 meV per spin above this order, with the structure held.", "In the model this order is stable against every small turn, so no spiral, canting or other order lies lower."]}, "run_times": {"this_property": ["r²SCAN+U single point, 2 runs (13 atoms, 108 k-points, spin-polarised): 13 to 16 s each on 4 vCPUs (AMD EPYC).", "r²SCAN+U single point, 11 runs (26 atoms, spin-polarised): from 11 s (64 k-points) to 39 s (60 k-points) on 16 vCPUs (AMD EPYC), summing to 3.6 min.", "UppASD, classical Heisenberg Monte Carlo temperature scan with the model's ground state and spin waves (2 spins and 19 couplings per cell, supercells of some thousands of spins): 22 s on 16 vCPUs (AMD EPYC).", "Together these used 65 vCPU-minutes."]}}